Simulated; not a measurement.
{"formula": "Au2In2Se3S", "space_group": "C2", "property": "Pockels effect", "method": {"name": "r²SCAN perturbation theory for χ⁽²⁾, the Raman tensors and the Born charges, and r²SCAN+rVV10 finite displacements for the vibrations at Γ, in a clamped cell at 0 K and at low optical frequency", "program": "The DFT code, with our own scripts for combining those by Veithen, Gonze and Ghosez's formula", "known_error": "In our tests on ten bulk crystals with gaps over 1.5 eV in r²SCAN, a main entry was typically 16% from the measured one and 0.6 to 1.3 times it, but three or four times off against films of AlN and GaN, and other entries were rougher."}, "notes": ["r is in Voigt's notation, with x along a, y along b and z normal to both. Symmetry gives the entries that aren't listed, and all change sign in the inverted crystal.", "Each largest value is over all polarisations of the light and directions of the field. The field's sense, which isn't given, is the one that makes r positive, and its parts' signs follow that.", "A field E changes the refractive index n by −n³rE/2.", "The electrons' and the ions' parts are given for the six largest entries only.", "The values leave out spin–orbit coupling.", "The remaining notes are on the crystal's structure and ground state.", "The gap in r²SCAN+rVV10 is typically 20 to 30% too narrow, by our tests.", "With spin–orbit coupling a gap in r²SCAN+rVV10 is usually too narrow, so it needn't be nearer the real one than the gap without."], "caution": "The crystal's structure or ground state is in some doubt; see the notes after the results.", "values": {"largest_r_pm_per_V": 8.25, "largest_n3r_pm_per_V": 181, "largest_n3r_over_the_permittivity_along_the_field_pm_per_V": 12.5, "of_the_largest_r": {"light_polarised": "at θ = 67° from z and φ = 133° from x", "field": "at θ = 78° from z and φ = 158° from x", "electrons_part_pm_per_V": 4.15, "ions_part_pm_per_V": 4.1, "clamped_permittivity_along_the_field": 16.0, "vibrations_that_give_most": [{"frequency_cm-1": 71, "part_pm_per_V": 3.13, "kinetic_energy": "88% on Se"}]}, "of_the_largest_n3r_over_the_permittivity": {"light_polarised": "at θ = 71° from z and φ = 138° from x", "field": "at θ = 67° from z and φ = 129° from x", "refractive_index": 2.796, "r_pm_per_V": 7.29, "electrons_part_pm_per_V": 4.23, "ions_part_pm_per_V": 3.06, "clamped_permittivity_along_the_field": 12.8, "vibrations_that_give_most": [{"frequency_cm-1": 71, "part_pm_per_V": 2.26, "kinetic_energy": "88% on Se"}, {"frequency_cm-1": 102, "part_pm_per_V": -0.82, "kinetic_energy": "65% on In, 21% on Se and 15% on Au"}]}, "r_pm_per_V": {"r61": -5.78, "r41": 4.95, "r12": -3.78, "r63": 2.96, "r52": 2.32, "r43": 1.52, "r22": -1.25, "r32": 1.21}, "electrons_parts_pm_per_V": {"r61": -2.96, "r41": 1.8, "r12": -3.04, "r63": 1.87, "r52": 1.82, "r43": 1.54}, "ions_parts_pm_per_V": {"r61": -2.82, "r41": 3.15, "r12": -0.75, "r63": 1.09, "r52": 0.5, "r43": -0.02}, "refractive_indices_for_light_polarised": {"at θ = 80° from z and φ = 180° from x": 2.781, "along b": 2.809, "at θ = 10° from z and φ = 0° from x": 2.876}}, "structure": {"cell": {"a": 12.524, "b": 6.088, "c": 6.197, "beta": 118.8}, "sites": [["Au", "4c", 0.1295, 0, 0.6977], ["In", "4c", 0.1294, 0.489, 0.3454], ["Se", "2a", 0, 0.2223, 0], ["Se", "4c", 0.269, 0.3067, 0.778], ["S", "2b", 0, 0.7012, 0.5]], "relaxed_in": "r²SCAN+rVV10", "starting_structure": "a calculated one from the Open Quantum Materials Database"}, "ground_state": {"method": "r²SCAN+rVV10", "program": "dft", "energy_above_hull_meV_per_atom": 67, "magnetic_order": "none"}, "notes_on_the_results": {"notes": ["The electrons' response keeps r²SCAN's own gap, which is about 1.6 eV on its k-mesh, though a mesh can miss the band edges. The cell is clamped, as above its acoustic resonances, so the part that a piezoelectric strain adds is left out.", "The product n³r is largest for about the same light and field as r.", "The remaining notes are on the crystal's structure and ground state.", "The crystal's relaxation moved far from the starting structure."]}, "run_times": {"this_property": ["r²SCAN DFPT Raman tensors and χ⁽²⁾ with their ground state (8 atoms, 4×4×4 k-mesh, 448-point k-mesh for the density and further k-points of its own for the field's response): 11 min on 16 vCPUs (Intel Xeon).", "r²SCAN+rVV10 finite-difference Γ-point phonons with their ground state (8 atoms, 72 k-points): 43 s on 16 vCPUs (AMD EPYC).", "r²SCAN DFPT permittivity and Born charges with their ground state (8 atoms, 72 k-points, further k-points of its own for the field's response): 70 s on 16 vCPUs (Intel Xeon).", "Together these used 3.5 vCPU-hours."]}}